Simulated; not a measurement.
{"material": "amorphous Al₀.₈B₀.₂O₁.₅ on monolayer MoS₂", "family": "amorphous insulators on monolayer channels", "design": {"channel": "MoS2", "host": "Al", "guest": "B", "share": 0.2, "nitrogen": 0}, "what": "one periodic stack of amorphous Al₀.₈B₀.₂O₁.₅ and monolayer MoS₂, with two interfaces", "formula": "Al45Mo12B11H8O88S24", "method": "A stack is periodic, with one perfect trigonal prismatic sheet of 12 formula units between the two faces of a film of the insulator. The film was melted and quenched alone by the learned potential PET-MAD, with every mass set to 25 u, and four hydrogens on each face, which extra anions balance (two H₂O in an oxide). Restraints kept it within 21 Å, the anions apart, and each hydrogen on an anion near its face. That potential, with D3's dispersion, laid the sheet on the film and set the stack's height. Then r²SCAN+rVV10 relaxed its atoms for up to about eight steps at Γ, and r²SCAN at one other k-point lined up the sheet and the film's middle by the potentials at their atoms. The insulator's edges are medians over 6 cells of the glass alone, which PET-MAD quenched and r²SCAN relaxed. They are from PBE0 with 1/ε∞ of exact exchange, in one snapshot of PET-MAD's zero-point and 300 K vibrations. The sheet is cut from the 2H crystal, as r²SCAN+rVV10 relaxes that. Its edges are the free sheet's in HSE06, each moved as spin–orbit coupling moves r²SCAN's. The code is our DFT code, but for the crystal, the spin–orbit shifts and the glass's ε∞, which are VASP's.", "check_against_measurements": {"summary": "This method failed its check, against 20 barriers for holes by photoemission on MoS₂ and WS₂ of one or more layers. A change of insulator was 1.31 eV off (root mean square), where 0.5 was allowed and predicting no change gives 1.28. The values were 1.0 eV off, and the worst, one each of TiO₂ and ZnO, 2.5 eV. Three changes of channel on silica were 0.95 eV off, against 0.57. Six conduction edges by internal photoemission were from 0.4 eV too low to 1.4 eV too high. These figures are from before hydrogen was tethered to the anions in the melt. The channel's gap, which the barrier for electrons subtracts, is unchecked, as are the density, the permittivity and the bonds.", "properties": {}}, "caveats": ["The barriers rest on the dipoles of the film's faces, which the potential and the assumed amount of hydrogen set, and the standard errors leave that out. The potential feels no long-range field, and nothing keeps a film unpolarised. So a stack's barriers are for the film's middle, between faces whose own can differ by 2 eV. An insulator that is grown on a sheet may meet it quite differently, and its screening of the sheet's gap isn't included.", "A stack has a gap if r²SCAN gives it over 0.3 eV at its one k-point. The others are averaged in, and the mean is unsound if they are the majority.", "By our own rule, a cell is partly crystallised if its cations' strongest Bragg peak is over half a perfect crystal's. Glassy ones have 0.15 to 0.4 of it, and some lie between.", "The hybrid's gaps of these glasses can miss those of real films by about 2 eV either way. Silica's is 9.9 eV against a measured 8.9 (Afanas'ev and Stesmans, 2000).", "The quick quench leaves defects in some films, such as molecules of water, or silicon with under four anions."], "against_photoemission": "This very pair wasn't compared. In the check's Al₂O₃ on monolayer MoS₂, the insulator's conduction edge over the channel's valence edge is 0.31 eV above one group's measured value, and the barrier for holes is 0.61 eV below one group's measured value. In the check's Al₂O₃ on multilayer MoS₂, the barrier for holes is within 0.1 eV of the median of 2 series of measurements (whose values span 0.0 eV). This design may miss by another amount.", "this_stack": {"electron_barrier_ev": 2.56, "hole_barrier_ev": 3.034, "r2scan_gap_at_one_k_point_ev": 1.922}, "mean_of_all_stacks": {"electron_barrier_ev": 2.609, "hole_barrier_ev": 2.985, "percent_with_a_gap": 100.0}, "partly_crystallised": false, "strongest_bragg_peak_of_the_cations": 0.187, "closest_pair_across_without_hydrogen": {"atoms": "S–O", "angstrom": 2.97}, "hydrogens_on_no_anion": 0, "oxygens_with_two_or_more_hydrogens": 1, "quench_ps": 14.1, "structure_from_learned_potential": {"lattice_angstrom": [[11.0, 0.0, 0.0], [-5.5, 9.526, 0.0], [0.0, 0.0, 25.176]], "sites_fractional": [["Mo", 0.1323, 0.6364, 0.0586], ["S", 0.8022, 0.3051, 0.9977], ["S", 0.8007, 0.3066, 0.1212], ["Mo", 0.3012, 0.9719, 0.0591], ["S", 0.9672, 0.6386, 0.9966], ["S", 0.966, 0.6388, 0.1201], ["Mo", 0.135, 0.1389, 0.0602], ["S", 0.8003, 0.8059, 0.997], ["S", 0.7993, 0.8046, 0.1205], ["Mo", 0.3005, 0.4714, 0.0599], ["S", 0.9687, 0.1391, 0.9985], ["S", 0.9667, 0.1382, 0.1218], ["Mo", 0.4683, 0.8048, 0.0588], ["S", 0.1321, 0.468, 0.9985], ["S", 0.1342, 0.473, 0.1218], ["Mo", 0.4682, 0.3058, 0.0593], ["S", 0.1346, 0.9724, 0.9978], ["S", 0.1337, 0.9702, 0.1211], ["Mo", 0.6343, 0.6387, 0.0588], ["S", 0.3011, 0.3057, 0.9983], ["S", 0.3026, 0.3061, 0.1217], ["Mo", 0.8006, 0.9714, 0.0594], ["S", 0.4666, 0.6376, 0.9973], ["S", 0.4686, 0.6392, 0.1211], ["Mo", 0.6348, 0.1387, 0.0594], ["S", 0.3014, 0.8052, 0.9975], ["S", 0.2992, 0.8027, 0.1194], ["Mo", 0.8008, 0.4721, 0.0587], ["S", 0.4681, 0.1389, 0.9975], ["S", 0.4679, 0.1392, 0.121], ["Mo", 0.9662, 0.8048, 0.0588], ["S", 0.634, 0.4717, 0.9971], ["S", 0.6353, 0.4732, 0.1206], ["Mo", 0.9674, 0.305, 0.0603], ["S", 0.6353, 0.9725, 0.9974], ["S", 0.6338, 0.9714, 0.1211], ["O", 0.1442, 0.8236, 0.3094], ["B", 0.7492, 0.3177, 0.7682], ["O", 0.3566, 0.3741, 0.3968], ["Al", 0.1821, 0.4624, 0.293], ["O", 0.0403, 0.6206, 0.2313], ["O", 0.0016, 0.8537, 0.5724], ["O", 0.5359, 0.8335, 0.6176], ["O", 0.051, 0.7239, 0.4995], ["O", 0.4445, 0.0347, 0.4822], ["O", 0.4615, 0.6719, 0.8319], ["Al", 0.5995, 0.673, 0.6998], ["Al", 0.4375, 0.4234, 0.6154], ["O", 0.3494, 0.4545, 0.3063], ["O", 0.9287, 0.4911, 0.5436], ["Al", 0.1463, 0.8921, 0.6148], ["B", 0.4708, 0.6861, 0.5992], ["O", 0.5052, 0.5995, 0.6391], ["O", 0.2746, 0.7315, 0.3791], ["Al", 0.7753, 0.8663, 0.274], ["O", 0.6077, 0.9633, 0.515], ["O", 0.8443, 0.0406, 0.2513], ["Al", 0.4802, 0.5286, 0.8188], ["O", 0.1095, 0.4678, 0.6726], ["O", 0.2561, 0.3528, 0.6127], ["B", 0.1306, 0.6653, 0.4828], ["B", 0.0662, 0.0511, 0.4911], ["Al", 0.315, 0.3233, 0.462], ["O", 0.5449, 0.0819, 0.6731], ["Al", 0.5158, 0.9386, 0.2658], ["O", 0.8129, 0.4524, 0.7887], ["Al", 0.8886, 0.8696, 0.8029], ["O", 0.9784, 0.1504, 0.6723], ["O", 0.1701, 0.8797, 0.7775], ["Al", 0.8827, 0.6954, 0.683], ["O", 0.4393, 0.2688, 0.4789], ["O", 0.3297, 0.0937, 0.7185], ["Al", 0.8647, 0.9857, 0.7029], ["Al", 0.5174, 0.8975, 0.684], ["O", 0.0422, 0.0758, 0.5428], ["O", 0.2294, 0.5896, 0.9001], ["Al", 0.2095, 0.6477, 0.6439], ["O", 0.7559, 0.1294, 0.6], ["B", 0.9442, 0.9419, 0.5629], ["O", 0.2021, 0.1245, 0.2522], ["O", 0.3464, 0.1238, 0.8231], ["O", 0.2212, 0.142, 0.8859], ["Al", 0.9836, 0.6315, 0.7868], ["Al", 0.2703, 0.7954, 0.7578], ["Al", 0.1404, 0.9785, 0.7291], ["O", 0.1915, 0.4411, 0.368], ["O", 0.8208, 0.3541, 0.6451], ["O", 0.8134, 0.9055, 0.5766], ["Al", 0.687, 0.9564, 0.5742], ["B", 0.3122, 0.4274, 0.3602], ["O", 0.6257, 0.1046, 0.2388], ["O", 0.2953, 0.6399, 0.2724], ["O", 0.0561, 0.8671, 0.6755], ["O", 0.193, 0.9052, 0.4234], ["O", 0.6393, 0.6415, 0.2818], ["O", 0.2744, 0.4253, 0.5005], ["Al", 0.2807, 0.9076, 0.3615], ["O", 0.6104, 0.235, 0.7749], ["Al", 0.5592, 0.8198, 0.7925], ["O", 0.5852, 0.8264, 0.2667], ["B", 0.3192, 0.2232, 0.8464], ["Al", 0.3335, 0.0871, 0.4482], ["O", 0.9093, 0.8292, 0.234], ["O", 0.8371, 0.6095, 0.6157], ["O", 0.5182, 0.7635, 0.7253], ["O", 0.8278, 0.3213, 0.2527], ["Al", 0.0861, 0.3018, 0.6399], ["O", 0.7827, 0.7936, 0.6886], ["O", 0.8702, 0.8598, 0.3297], ["O", 0.7253, 0.5178, 0.6988], ["O", 0.0337, 0.5046, 0.3248], ["O", 0.3126, 0.6149, 0.5963], ["Al", 0.4428, 0.0919, 0.7724], ["O", 0.5259, 0.6884, 0.547], ["Al", 0.8394, 0.3065, 0.5697], ["O", 0.38, 0.103, 0.3797], ["O", 0.994, 0.6147, 0.7133], ["Al", 0.8741, 0.4325, 0.4777], ["Al", 0.7057, 0.5347, 0.7695], ["O", 0.8009, 0.2539, 0.4986], ["Al", 0.5911, 0.3687, 0.5159], ["O", 0.4537, 0.9642, 0.3272], ["B", 0.562, 0.6001, 0.522], ["O", 0.1254, 0.72, 0.6059], ["Al", 0.7044, 0.4304, 0.6329], ["Al", 0.9182, 0.5048, 0.2761], ["Al", 0.9101, 0.2121, 0.2443], ["O", 0.0325, 0.3442, 0.579], ["O", 0.1602, 0.6469, 0.7958], ["O", 0.6407, 0.5308, 0.8384], ["O", 0.9851, 0.6368, 0.8605], ["O", 0.6644, 0.1633, 0.4066], ["Al", 0.9683, 0.661, 0.5655], ["O", 0.2464, 0.864, 0.8808], ["Al", 0.4304, 0.8654, 0.488], ["O", 0.9961, 0.9959, 0.7517], ["O", 0.6682, 0.3308, 0.5699], ["Al", 0.7381, 0.1632, 0.6691], ["O", 0.8926, 0.6782, 0.4104], ["O", 0.9688, 0.9286, 0.4701], ["Al", 0.948, 0.4433, 0.6964], ["O", 0.534, 0.4766, 0.5527], ["O", 0.3585, 0.3544, 0.8345], ["Al", 0.547, 0.1401, 0.3577], ["O", 0.628, 0.2618, 0.306], ["O", 0.4673, 0.6882, 0.3613], ["O", 0.5537, 0.5516, 0.7535], ["Al", 0.4229, 0.1385, 0.6555], ["O", 0.3494, 0.8784, 0.2298], ["B", 0.6829, 0.2267, 0.2657], ["O", 0.0522, 0.5417, 0.4479], ["O", 0.8669, 0.7054, 0.7737], ["O", 0.3117, 0.7871, 0.6893], ["Al", 0.0178, 0.8154, 0.444], ["Al", 0.6419, 0.1101, 0.4712], ["Al", 0.212, 0.4433, 0.5589], ["Al", 0.1794, 0.9576, 0.8517], ["O", 0.2635, 0.7141, 0.4962], ["Al", 0.7156, 0.5791, 0.4244], ["O", 0.1905, 0.1369, 0.4643], ["Al", 0.1307, 0.5577, 0.3834], ["Al", 0.9623, 0.7909, 0.2987], ["O", 0.7126, 0.005, 0.6978], ["O", 0.5057, 0.3259, 0.6452], ["O", 0.8303, 0.5968, 0.2974], ["O", 0.9996, 0.8961, 0.8552], ["B", 0.4182, 0.7573, 0.3883], ["O", 0.3029, 0.04, 0.6086], ["Al", 0.1708, 0.6873, 0.868], ["O", 0.7251, 0.4476, 0.4662], ["O", 0.6199, 0.6151, 0.4743], ["O", 0.7382, 0.8834, 0.799], ["O", 0.8308, 0.2866, 0.7348], ["O", 0.4884, 0.8468, 0.4273], ["B", 0.6974, 0.5846, 0.3153], ["O", 0.6417, 0.527, 0.362], ["Al", 0.1989, 0.7291, 0.2606], ["Al", 0.4775, 0.649, 0.2951], ["O", 0.4486, 0.9263, 0.7774], ["O", 0.0832, 0.3256, 0.2514], ["H", 0.2705, 0.1698, 0.2799], ["H", 0.9774, 0.9167, 0.2179], ["H", 0.1621, 0.1854, 0.2484], ["H", 0.3389, 0.9561, 0.2181], ["H", 0.3174, 0.6089, 0.8839], ["H", 0.9675, 0.7111, 0.8731], ["H", 0.6642, 0.4969, 0.8696], ["H", 0.1642, 0.1742, 0.9031]]}, "structure_after_r2scan": {"lattice_angstrom": [[11.0, 0.0, 0.0], [-5.5, 9.526, 0.0], [0.0, 0.0, 25.176]], "sites_fractional": [["Mo", 0.0608, 0.6105, 0.061], ["S", 0.7296, 0.2783, 0.9994], ["S", 0.7287, 0.2793, 0.1232], ["Mo", 0.2296, 0.9448, 0.061], ["S", 0.8949, 0.6121, 0.9989], ["S", 0.895, 0.6115, 0.1233], ["Mo", 0.063, 0.1124, 0.0618], ["S", 0.7288, 0.7786, 0.9998], ["S", 0.7299, 0.7785, 0.124], ["Mo", 0.229, 0.4459, 0.0617], ["S", 0.8959, 0.1119, 0.0], ["S", 0.8969, 0.1137, 0.1245], ["Mo", 0.3958, 0.7777, 0.0612], ["S", 0.0614, 0.4437, 0.9995], ["S", 0.0623, 0.4462, 0.1238], ["Mo", 0.3961, 0.2781, 0.0616], ["S", 0.0627, 0.9455, 0.9993], ["S", 0.064, 0.9454, 0.1229], ["Mo", 0.5628, 0.6119, 0.0621], ["S", 0.2291, 0.2794, 0.0001], ["S", 0.23, 0.2792, 0.1237], ["Mo", 0.7296, 0.9452, 0.062], ["S", 0.3971, 0.6114, 0.9999], ["S", 0.3958, 0.6122, 0.1241], ["Mo", 0.5629, 0.1113, 0.0615], ["S", 0.2285, 0.7772, 0.9993], ["S", 0.2268, 0.7759, 0.1221], ["Mo", 0.7289, 0.4454, 0.0611], ["S", 0.397, 0.1116, 0.9994], ["S", 0.3961, 0.1107, 0.1236], ["Mo", 0.8958, 0.7785, 0.0615], ["S", 0.5619, 0.4453, 0.9994], ["S", 0.5628, 0.4446, 0.1237], ["Mo", 0.8961, 0.279, 0.0618], ["S", 0.5634, 0.9448, 0.9994], ["S", 0.5621, 0.944, 0.1233], ["O", 0.1618, 0.8276, 0.3073], ["B", 0.7675, 0.3293, 0.7677], ["O", 0.3755, 0.3799, 0.3964], ["Al", 0.1982, 0.4654, 0.2928], ["O", 0.0551, 0.6239, 0.2306], ["O", 0.02, 0.8643, 0.571], ["O", 0.5548, 0.843, 0.6169], ["O", 0.0742, 0.7353, 0.4993], ["O", 0.462, 0.0406, 0.4803], ["O", 0.4757, 0.6783, 0.8313], ["Al", 0.6171, 0.6818, 0.6995], ["Al", 0.454, 0.4316, 0.6155], ["O", 0.3664, 0.4585, 0.3056], ["O", 0.9426, 0.5006, 0.5419], ["Al", 0.1641, 0.9016, 0.6136], ["B", 0.4892, 0.6952, 0.5987], ["O", 0.5223, 0.608, 0.6388], ["O", 0.2911, 0.7359, 0.3781], ["Al", 0.7889, 0.8664, 0.2765], ["O", 0.6275, 0.9721, 0.5135], ["O", 0.8574, 0.0433, 0.2579], ["Al", 0.4981, 0.5369, 0.819], ["O", 0.127, 0.4785, 0.6719], ["O", 0.273, 0.3622, 0.6119], ["B", 0.1507, 0.6734, 0.4824], ["B", 0.0802, 0.0545, 0.4877], ["Al", 0.3287, 0.3271, 0.4613], ["O", 0.5635, 0.0916, 0.6732], ["Al", 0.5317, 0.9417, 0.2636], ["O", 0.8327, 0.4644, 0.7879], ["Al", 0.9076, 0.8823, 0.8025], ["O", 0.9947, 0.162, 0.6707], ["O", 0.1816, 0.8796, 0.7756], ["Al", 0.8995, 0.7049, 0.6817], ["O", 0.4508, 0.2714, 0.4797], ["O", 0.346, 0.0995, 0.7176], ["Al", 0.8839, 0.9955, 0.7006], ["Al", 0.5368, 0.9069, 0.6835], ["O", 0.0564, 0.0829, 0.5389], ["O", 0.2274, 0.5824, 0.9019], ["Al", 0.2279, 0.6578, 0.6431], ["O", 0.7732, 0.1397, 0.5992], ["B", 0.9616, 0.9516, 0.5615], ["O", 0.2054, 0.1155, 0.2567], ["O", 0.3593, 0.1287, 0.8206], ["O", 0.2522, 0.1512, 0.8893], ["Al", 0.0065, 0.6496, 0.7857], ["Al", 0.2894, 0.8026, 0.7573], ["Al", 0.1569, 0.9846, 0.7284], ["O", 0.2093, 0.4455, 0.3676], ["O", 0.8402, 0.3652, 0.6443], ["O", 0.8321, 0.917, 0.5766], ["Al", 0.705, 0.967, 0.5734], ["B", 0.3302, 0.432, 0.3596], ["O", 0.6414, 0.1075, 0.2365], ["O", 0.3098, 0.6425, 0.272], ["O", 0.0726, 0.8763, 0.674], ["O", 0.2086, 0.9091, 0.4212], ["O", 0.6571, 0.6476, 0.2825], ["O", 0.2914, 0.4318, 0.4996], ["Al", 0.2975, 0.9119, 0.3598], ["O", 0.6282, 0.2466, 0.775], ["Al", 0.5765, 0.827, 0.7927], ["O", 0.5993, 0.8282, 0.2663], ["B", 0.3401, 0.2302, 0.8471], ["Al", 0.3494, 0.0918, 0.4464], ["O", 0.9204, 0.8338, 0.2337], ["O", 0.8545, 0.619, 0.6145], ["O", 0.5374, 0.7736, 0.7251], ["O", 0.8446, 0.3235, 0.2522], ["Al", 0.1034, 0.3137, 0.6389], ["O", 0.7996, 0.8028, 0.6877], ["O", 0.8863, 0.8553, 0.3311], ["O", 0.7423, 0.5281, 0.6981], ["O", 0.0491, 0.5065, 0.3246], ["O", 0.331, 0.6246, 0.5956], ["Al", 0.4624, 0.1016, 0.7709], ["O", 0.5442, 0.6958, 0.5466], ["Al", 0.8563, 0.3163, 0.5685], ["O", 0.3968, 0.1075, 0.378], ["O", 0.0118, 0.6264, 0.7123], ["Al", 0.8895, 0.4423, 0.476], ["Al", 0.7249, 0.5457, 0.7694], ["O", 0.8187, 0.2634, 0.4972], ["Al", 0.6033, 0.3706, 0.5163], ["O", 0.4697, 0.9679, 0.325], ["B", 0.5785, 0.6058, 0.5218], ["O", 0.1432, 0.7294, 0.6051], ["Al", 0.7222, 0.44, 0.6323], ["Al", 0.9344, 0.5075, 0.2757], ["Al", 0.9262, 0.2134, 0.247], ["O", 0.0507, 0.3568, 0.5778], ["O", 0.1787, 0.6537, 0.7951], ["O", 0.6598, 0.5417, 0.8384], ["O", 0.0048, 0.6478, 0.8596], ["O", 0.681, 0.1686, 0.4045], ["Al", 0.9862, 0.6706, 0.5645], ["O", 0.2679, 0.87, 0.8788], ["Al", 0.4495, 0.8722, 0.4869], ["O", 0.0131, 0.0048, 0.7498], ["O", 0.6834, 0.3367, 0.5701], ["Al", 0.7577, 0.1734, 0.6687], ["O", 0.9074, 0.6714, 0.4135], ["O", 0.9836, 0.9308, 0.4672], ["Al", 0.9659, 0.4544, 0.6963], ["O", 0.5496, 0.4823, 0.5526], ["O", 0.3792, 0.3614, 0.8352], ["Al", 0.5629, 0.144, 0.3556], ["O", 0.6416, 0.2645, 0.3035], ["O", 0.4824, 0.6901, 0.3609], ["O", 0.5716, 0.5609, 0.7535], ["Al", 0.4412, 0.147, 0.6548], ["O", 0.3664, 0.8789, 0.2268], ["B", 0.6983, 0.2293, 0.2638], ["O", 0.0719, 0.5499, 0.4478], ["O", 0.8846, 0.7171, 0.7733], ["O", 0.3312, 0.7961, 0.6887], ["Al", 0.0341, 0.8179, 0.4423], ["Al", 0.6613, 0.1183, 0.4694], ["Al", 0.2301, 0.4536, 0.5576], ["Al", 0.2007, 0.9661, 0.852], ["O", 0.2833, 0.7201, 0.4962], ["Al", 0.7286, 0.5796, 0.4244], ["O", 0.2042, 0.1407, 0.4609], ["Al", 0.1477, 0.5616, 0.383], ["Al", 0.9808, 0.7954, 0.2963], ["O", 0.7315, 0.0144, 0.6969], ["O", 0.5226, 0.3344, 0.6454], ["O", 0.8479, 0.6007, 0.2966], ["O", 0.0239, 0.9134, 0.8534], ["B", 0.4343, 0.761, 0.3875], ["O", 0.3208, 0.0495, 0.6078], ["Al", 0.1885, 0.6921, 0.8672], ["O", 0.7332, 0.4457, 0.4657], ["O", 0.6365, 0.6207, 0.4741], ["O", 0.755, 0.8919, 0.8004], ["O", 0.8475, 0.2965, 0.734], ["O", 0.5054, 0.8522, 0.4259], ["B", 0.7166, 0.5901, 0.3153], ["O", 0.6595, 0.5292, 0.3615], ["Al", 0.2156, 0.7329, 0.2584], ["Al", 0.4929, 0.6522, 0.2945], ["O", 0.4664, 0.9361, 0.7767], ["O", 0.0997, 0.3267, 0.2517], ["H", 0.2811, 0.1584, 0.2821], ["H", 0.9877, 0.9208, 0.217], ["H", 0.1746, 0.1841, 0.2534], ["H", 0.358, 0.9553, 0.2118], ["H", 0.3169, 0.596, 0.89], ["H", 0.9832, 0.7165, 0.8746], ["H", 0.6838, 0.5076, 0.8695], ["H", 0.2068, 0.1885, 0.9115]]}, "definitions": "The barrier for holes is the channel's valence edge less the insulator's, and that for electrons is the insulator's conduction edge less the channel's. By our own rule, the glass's valence edge passes over one filled level for every 20 anions, which in oxides usually puts it 0.2 to 0.7 eV under the highest, and with nitrogen can put it further. Its conduction edge passes over up to as many empty levels that are spread over fewer than ten atoms.", "run_times": ["r²SCAN and HSE06 on the channel in our DFT code, 2 runs (3 to 12 atoms): 8 to 30 s each on 16 vCPUs (AMD EPYC, Intel Xeon).", "melt, quench and vibrations of the glass with PET-MAD, 6 runs (125 atoms): 2,218 to 2,417 s each on 4 vCPUs (AMD EPYC).", "r²SCAN relaxation of the glass in our DFT code, 6 runs (125 atoms): 104 to 280 s each on 16 vCPUs (AMD EPYC).", "levels of the glass in our DFT code, once with HSE06 and twice with dielectric-dependent PBE0, 6 runs (125 atoms): 142 to 406 s each on 16 vCPUs (AMD EPYC, Intel Xeon).", "melt and quench of the film with PET-MAD, 16 runs (152 atoms): 932 to 2,640 s each on 4 vCPUs (AMD EPYC, Intel Xeon).", "relaxation of the sheet on the film with PET-MAD and D3, 16 runs (188 atoms): 267 to 714 s each on 4 vCPUs (AMD EPYC, Intel Xeon).", "r²SCAN+rVV10 relaxation of the stack in our DFT code, 16 runs (188 atoms): 43 to 129 s each on 16 vCPUs (AMD EPYC, Intel Xeon)."]}